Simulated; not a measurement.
{"formula": "Ta2FeIr9", "space_group": "P4/mmm", "property": "altermagnetism and spin splitting", "method": {"name": "r²SCAN", "program": "dft", "known_error": "Its classing of a given order agreed with a second analysis for all 137 antiferromagnets in our tests, so it is as sure as the calculated order and structure."}, "notes": ["These values belong to the calculated collinear order, which may well not be the real one, and another order would have others.", "The values leave out spin–orbit coupling.", "The remaining notes are on the crystal's structure and ground state.", "r²SCAN puts the magnetic metals Cr, Fe and Co too low in energy beside many of their compounds, so one that has been made can seem unstable, most of all where that element is among its competing phases.", "r²SCAN can give a metal moments that are too large, or that the real one lacks, and can choose the wrong order."], "caution": "The crystal's structure or ground state is in some doubt; see the notes after the results.", "structure": {"cell": {"a": 3.879, "c": 11.577}, "sites": [["Ta", "2g", 0, 0, 0.3285], ["Fe", "1a", 0, 0, 0], ["Ir", "1c", 0.5, 0.5, 0], ["Ir", "2e", 0, 0.5, 0.5], ["Ir", "2h", 0.5, 0.5, 0.3325], ["Ir", "4i", 0, 0.5, 0.1639]], "relaxed_in": "r²SCAN", "starting_structure": "a calculated one from the Alexandria database"}, "values": {"is_altermagnet": false, "largest_spin_moment_within_a_sphere_μB": 3.38}, "ground_state": {"method": "r²SCAN", "program": "dft", "energy_above_hull_meV_per_atom": 14, "magnetic_order": "antiferromagnetic", "kind_of_order_is_decided_in_this_method": false}, "notes_on_the_results": {"notes": ["In the calculated order, spins are parallel out to 10.97 Å, and opposed in all of the Fe–Fe pairs at 11.58 Å and in none at 11.64 Å. The real crystal's pattern can be another.", "It isn't an altermagnet, since a translation takes one spin's atoms to the other's, which makes the two spins' bands the same at every k-point. None of the orders that were searched is one.", "The remaining notes are on the crystal's structure and ground state.", "The magnetic order is undecided, since the lowest states are too close to rank with confidence."]}}